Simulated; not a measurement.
{"formula": "Y2Co15Al2", "space_group": "R-3m", "property": "magnetic ground state among collinear orders", "method": {"name": "r²SCAN", "program": "dft", "known_error": "On metals of V to Ni other than oxides and halides in our tests, it told rightly whether a magnet has a net moment or is an antiferromagnet in 82 of 96, made strong magnets' net moments 14% too large on average, and gave moments to 13 of 22 that have no magnetic order. Its competing phases and elements may have used any of our builds. Put on one zero, their energies agreed within 0.13 meV per atom in nine of ten, but about one magnetic run in fifty ended in another state."}, "notes": ["The moments are spins alone, and a site's is that within a sphere whose radius is about 0.4 of its atom's shortest bond.", "A label such as Co1 counts that element's sites, in the structure's order.", "Moments that are too large can reverse the polarisation's sign, as they do in iron.", "r²SCAN puts the magnetic metals Cr, Fe and Co too low in energy beside many of their compounds, so one that has been made can seem unstable, most of all where that element is among its competing phases.", "In our tests r²SCAN made most magnetic metals' net moments too large, a few by over half. A weak moment can be several times too large, and even a large one may not be real."], "caution": "Some of these results are doubtful; see the notes after them.", "values": {"magnetic_order": "ferromagnetic", "kind_of_order_is_decided_in_this_method": true, "net_moment_μB_per_formula_unit": 23.42, "magnetisation_T": 1.12, "site_moments_μB": {"Y": -0.23, "Co1": 1.74, "Co2": 1.83, "Co3": 1.76, "Al": -0.07}, "spin_polarisation_at_fermi_level_percent": -46, "list_of_orders": [{"order": "parallel spins", "energy_meV_per_magnetic_atom": 0}, {"order": "spins opposed in none of the Co2–Co2 pairs at 2.36 Å, half of the Co1–Co2 pairs at 2.38 Å and none of the Co1–Co3 pairs at 2.42 Å", "energy_meV_per_magnetic_atom": 145}, {"order": "spins opposed in none of the Co2–Co2 pairs at 2.36 Å, none of the Co1–Co2 pairs at 2.38 Å and all of the Co1–Co3 pairs at 2.42 Å", "energy_meV_per_magnetic_atom": 184}, {"order": "spins opposed in all of the Co2–Co2 pairs at 2.36 Å, half of the Co1–Co2 pairs at 2.38 Å and none of the Co1–Co3 pairs at 2.42 Å", "energy_meV_per_magnetic_atom": 209}]}, "structure": {"cell": {"a": 8.317, "c": 12.234}, "sites": [["Y", "6c", 0, 0, 0.353], ["Co", "9d", 0.5, 0, 0.5], ["Co", "18f", 0.2843, 0, 0], ["Co", "18h", 0.1679, 0.8321, 0.1842], ["Al", "6c", 0, 0, 0.1052]], "relaxed_in": "r²SCAN", "starting_structure": "a calculated one from the Alexandria database"}, "ground_state": {"method": "r²SCAN", "program": "dft", "energy_above_hull_meV_per_atom": 44}, "notes_on_the_results": {"notes": ["By their coarse meshes of k-points, the list's energies can be several meV off.", "The polarisation is averaged over about 0.1 eV, and is negative since it favours the minority spin.", "This is the lowest state found from 12 collinear starts. The list's distances and energies, per Co, are from rougher runs with fewer k-points, on the structure relaxed from parallel spins. With the two compared states relaxed and with the full k-points, the best other state lies 133 meV per Co higher. The list leaves out further states, from +204 up."]}}